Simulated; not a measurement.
{"formula": "La5Ir2Ge", "space_group": "I4/mcm", "property": "orbital make-up of the electronic states", "method": {"name": "r²SCAN, with Löwdin's projections of the states", "program": "our DFT code", "known_error": "In our tests on 61 crystals, our DFT code and VASP agreed within 0.05 eV on a centre and 1 point on a share nine times in ten, but another choice of orbitals often changes a share by 10 to 60% of itself, and typically moves a centre by 0.1 eV, or by 0.3 for an early metal's d and 0.7 for a metal's p."}, "notes": ["Our DFT code projects the states on free atoms' orbitals, made orthogonal by Löwdin's method, and our own script averages over energy, so counts and shares are approximate.", "A shell's centre is the mean energy of the middle 80% of its filled states, over all its element's atoms, and its marks are the means around their 10% and 90% points. Its count includes its share of the bonds, so a formally empty shell has one too.", "Energies are from the Fermi level, and states are counted down to −12 eV, or −17 for La 5d, Ge 4s and Ge 4p. A shell may have gaps between its marks, so its centre is a mean and needn't be a level. Weight in a distant band can pull a mark far out, and the centre too.", "Densities of states are of both spins, and are converged to about 5%, except beside narrow peaks and in dips. Those at the Fermi level are averaged over about 0.1 eV, so beside a steep edge they take in its tail.", "The rest of the states lies in shells that aren't named, such as most elements' outer s, or in no orbital, as between the atoms. Most metals' empty p shells aren't projected on, so their neighbours' counts and shares take in part of that weight.", "The d shell of La is wide enough to take in part of the neighbours' states, so its weight in the filled states and at the Fermi level can be too high.", "The f shell of La is empty in the free atom, so its count is mixed in from other states, and its weight in the filled states and at the Fermi level depends much on the projection.", "These states are calculated without spin–orbit coupling, which would split Ir 5d."], "values": {"filled_shells": {"La 5d": {"electrons_per_atom": 2.1, "centre_eV": -2.06, "lower_mark_eV": -4.4, "upper_mark_eV": -0.2}, "La 4f": {"electrons_per_atom": 0.2, "centre_eV": -1.73, "lower_mark_eV": -3.3, "upper_mark_eV": -0.2}, "Ir 5d": {"electrons_per_atom": 7.9, "centre_eV": -2.66, "lower_mark_eV": -3.4, "upper_mark_eV": -1.8}, "Ge 4s": {"electrons_per_atom": 1.4, "centre_eV": -7.89, "lower_mark_eV": -8.0, "upper_mark_eV": -7.2}, "Ge 4p": {"electrons_per_atom": 3.1, "centre_eV": -1.65, "lower_mark_eV": -2.7, "upper_mark_eV": -0.8}}, "states_at_the_fermi_level_per_eV_per_atom": 0.84, "mean_states_per_eV_per_atom_in_ranges_from_the_fermi_level": {"−1.5 to 0 eV": 0.6, "−0.3 to 0 eV": 0.92, "0 to 0.3 eV": 0.76, "0 to 1.5 eV": 1.19}, "shares_at_the_fermi_level_percent": {"La 5d": 65, "Ir 5d": 8, "La 4f": 7, "Ge 4p": 4, "the rest": 16}, "states_at_the_fermi_level_per_eV_per_atom_of_its_element": {"La 5d": 0.87, "La 4f": 0.093, "Ir 5d": 0.27, "Ge 4s": 0.033, "Ge 4p": 0.25}}, "structure": {"cell": {"a": 8.053, "c": 13.623}, "sites": [["La", "4c", 0, 0, 0], ["La", "16l", 0.1634, 0.6634, 0.1382], ["Ir", "8h", 0.3624, 0.8624, 0], ["Ge", "4a", 0, 0, 0.25]], "relaxed_in": "r²SCAN", "starting_structure": "a calculated one from the Alexandria database"}, "ground_state": {"method": "r²SCAN", "program": "our DFT code", "energy_above_hull_meV_per_atom": 27, "magnetic_order": "none"}, "notes_on_the_results": {"notes": ["Within 1.5 eV of the Fermi level the density of states, per eV and atom and averaged over about 0.1 eV, is highest (1.71) at +0.90 eV. Within 1.5 eV of the Fermi level it is lowest (0.14) at −1.00 eV."]}, "run_times": {"this_property": ["Our DFT code, r²SCAN single point with density of states (16 atoms, 5×5×5 k-mesh, 10×10×10 k-mesh for the density of states): 65 s on 16 vCPUs (AMD EPYC)."]}}